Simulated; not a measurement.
{"formula": "Mg14CrAl", "space_group": "P-6m2", "property": "orbital make-up of the electronic states", "method": {"name": "r²SCAN, with Löwdin's projections of the states", "program": "our DFT code", "known_error": "In our tests on 61 crystals, our DFT code and VASP agreed within 0.05 eV on a centre and 1 point on a share nine times in ten, but another choice of orbitals often changes a share by 10 to 60% of itself, and typically moves a centre by 0.1 eV, or by 0.3 for an early metal's d and 0.7 for a metal's p."}, "notes": ["Our DFT code projects the states on free atoms' orbitals, made orthogonal by Löwdin's method, and our own script averages over energy, so counts and shares are approximate.", "A shell's centre is the mean energy of the middle 80% of its filled states, over all its element's atoms, and its marks are the means around their 10% and 90% points. Its count includes its share of the bonds, so a formally empty shell has one too.", "Energies are from the Fermi level, and states are counted down to −17 eV. A shell may have gaps between its marks, so its centre is a mean and needn't be a level. Weight in a distant band can pull a mark far out, and the centre too.", "Densities of states are of both spins, and are converged to about 5%, except beside narrow peaks and in dips. Those at the Fermi level are averaged over about 0.1 eV, so beside a steep edge they take in its tail.", "The remaining notes are on the crystal's structure and ground state.", "r²SCAN puts the magnetic metals Cr, Fe and Co too low in energy beside many of their compounds, so one that has been made can seem unstable, most of all where that element is among its competing phases.", "r²SCAN can give a metal moments that are too large, or that the real one lacks, and can choose the wrong order."], "caution": "Some of these results are doubtful; see the notes after them.", "values": {"filled_shells": {"Cr 3d": {"electrons_per_atom": 5.2, "centre_eV": -1.94, "lower_mark_eV": -2.8, "upper_mark_eV": -1.0}, "Al 3p": {"electrons_per_atom": 3.6, "centre_eV": -2.6, "lower_mark_eV": -5.1, "upper_mark_eV": -0.7}}, "states_at_the_fermi_level_per_eV_per_atom": 0.38, "mean_states_per_eV_per_atom_in_ranges_from_the_fermi_level": {"−1.5 to 0 eV": 0.39, "−0.3 to 0 eV": 0.36, "0 to 0.3 eV": 0.37, "0 to 1.5 eV": 0.43}, "shares_at_the_fermi_level_percent": {"Al 3p": 7, "Cr 3d": 7, "the rest": 86}, "states_at_the_fermi_level_per_eV_per_atom_of_its_element": {"Cr 3d": 0.42, "Al 3p": 0.45}}, "structure": {"cell": {"a": 6.272, "c": 10.107}, "sites": [["Mg", "2g", 0, 0, 0.2498], ["Mg", "3j", 0.833, 0.167, 0], ["Mg", "3k", 0.834, 0.166, 0.5], ["Mg", "6n", 0.4967, 0.5033, 0.25], ["Cr", "1c", "1/3", "2/3", 0], ["Al", "1d", "1/3", "2/3", 0.5]], "relaxed_in": "r²SCAN", "starting_structure": "a calculated one from the Alexandria database"}, "ground_state": {"method": "r²SCAN", "program": "our DFT code", "energy_above_hull_meV_per_atom": 69, "magnetic_order": "antiferromagnetic"}, "notes_on_the_results": {"notes": ["Within 1.5 eV of the Fermi level the density of states, per eV and atom and averaged over about 0.1 eV, is highest (0.48) at +1.15 eV. Within 1.5 eV of the Fermi level it is lowest (0.33) at −0.40 eV.", "The rest of the states lies in shells that aren't named, such as most elements' outer s, or in no orbital, as between the atoms. At the Fermi level it is so large that the named shells are a poor description. Most metals' empty p shells aren't projected on, so their neighbours' counts and shares take in part of that weight.", "The remaining notes are on the crystal's structure and ground state.", "A non-collinear magnetic order, of which none was calculated, is likely to be lower.", "In its magnetic order, a distortion strains the crystal by up to 0.2%, which is averaged out in the structure that is given."]}, "run_times": {"this_property": ["Our DFT code, r²SCAN single point with density of states (32 atoms, 96 k-points, 462-point k-mesh for the density of states, spin-polarised): 16 min on 16 vCPUs (Intel Xeon)."]}}